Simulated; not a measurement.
{"formula": "La3GaGe", "space_group": "Pmmn", "property": "relaxed structure and formation energy", "method": {"name": "r²SCAN", "program": "dft", "known_error": "On alloys and other crystals with few anions or none in our tests, it missed measured formation enthalpies by 0.05 eV per atom and volumes by 1.5% on average. Its competing phases and elements may have used any of our builds. Put on one zero, their energies agreed within 0.13 meV per atom in nine of ten, but about one magnetic run in fifty ended in another state."}, "notes": ["A learned potential took the relaxation's first steps, and DFT finished it. No distortion of lower symmetry was looked for, except any that an order of spins or orbitals brings, so the crystal may be unstable against one.", "The hull is built from a list of measured and predicted phases of these elements, in the same method. Most of those were relaxed by a learned potential and then loosely by DFT, which in a few left the potential's cell as it was.", "The states at the Fermi level are averaged over about 0.1 eV.", "A label such as La1 counts that element's sites, in the structure's order.", "The formation energy is relative to double hcp La, α-Ga and diamond Ge.", "Our list of phases has no other structure of this formula, so none was compared."], "values": {"formation_energy_eV_per_atom": -0.674, "energy_above_hull_meV_per_atom": 77, "cohesive_energy_eV_per_atom": 4.38, "band_gap_eV": 0.0, "states_at_fermi_level_per_eV_per_atom": 0.66, "unenhanced_sommerfeld_coefficient_mJ_per_K2_per_mol_of_atoms": 1.55, "density_g_per_cm3": 6.33, "volume_Å3_per_atom": 29.33, "magnetic_order": "none", "dimensions_of_bonding": 3, "is_polar": false, "nearest_neighbours_Å": {"Ga–Ge": 2.64, "La–Ga": 3.15}, "neighbours": {"La1": "2 Ga at 3.15 Å, 2 Ge at 3.16 Å and 8 La (4 at 3.60, 2 at 3.87 and 2 at 3.89 Å)", "La2": "3 Ga (2 at 3.26 and 1 at 3.50 Å), 3 Ge (2 at 3.26 and 1 at 3.38 Å) and 5 La at 3.60 to 3.89 Å", "Ga": "1 Ge at 2.64 Å and 8 La (2 at 3.15, 4 at 3.26 and 2 at 3.50 Å)", "Ge": "1 Ga at 2.64 Å and 8 La (2 at 3.16, 4 at 3.26 and 2 at 3.38 Å)"}, "lowest_mixture_of_other_formulas": [{"formula": "La5Ga3", "space_group": "P4/ncc", "share_of_atoms": 0.533, "formation_energy_eV_per_atom": -0.557, "structure_is_from": "the Materials Project"}, {"formula": "La4Ge3", "space_group": "I-43d", "share_of_atoms": 0.467, "formation_energy_eV_per_atom": -0.974, "structure_is_by_analogy": true}], "energy_above_that_mixture_meV_per_atom": 77}, "structure": {"origin_choice": 2, "cell": {"a": 4.697, "b": 9.123, "c": 6.844}, "sites": [["La", "2a", 0.25, 0.25, 0.2411], ["La", "4e", 0.25, 0.0488, 0.743], ["Ga", "2b", 0.25, 0.75, 0.0649], ["Ge", "2b", 0.25, 0.75, 0.4511]], "relaxed_in": "r²SCAN", "before_relaxation": {"source": "a calculated one from the Alexandria database", "space_group": "Pmmn", "origin_choice": 2, "cell": {"a": 4.708, "b": 9.141, "c": 6.826}, "sites": [["La", "2a", 0.25, 0.25, 0.2441], ["La", "4e", 0.25, 0.0495, 0.7423], ["Ga", "2b", 0.25, 0.75, 0.0611], ["Ge", "2b", 0.25, 0.75, 0.4527]]}}, "notes_on_the_results": {"notes": ["No lower state came from starting with parallel or opposed spins."]}, "run_times": {"relaxation_and_ground_state": ["The learned potential PET-MAD, first guess at the structure, which DFT may not use (10 atoms): 15 s on 4 vCPUs (AMD EPYC).", "r²SCAN single point, 9 runs (10 atoms): from 12 s (120 k-points, light settings) to 61 s (108 k-points, spin-polarised, light settings) on 4 vCPUs (AMD EPYC), summing to 5.0 min.", "r²SCAN single point, 4 runs (20 atoms, spin-polarised, light settings): from 20 s to 31 s (both of those: 60 k-points) on 16 vCPUs (AMD EPYC), summing to 98 s.", "r²SCAN relaxation (10 atoms, 144 k-points, 7 steps): 14 s on 16 vCPUs (AMD EPYC).", "r²SCAN single point with band energies (10 atoms, 144 k-points, bands at 162 k-points): 15 s on 16 vCPUs (AMD EPYC).", "Together these used 55 vCPU-minutes."]}}